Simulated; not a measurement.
{"formula": "Ba2Au4AlSi3", "space_group": "P-4m2", "property": "orbital make-up of the electronic states", "method": {"name": "r²SCAN, with Löwdin's projections of the states", "program": "our DFT code", "known_error": "In our tests on 61 crystals, our DFT code and VASP agreed within 0.05 eV on a centre and 1 point on a share nine times in ten, but another choice of orbitals often changes a share by 10 to 60% of itself, and typically moves a centre by 0.1 eV, or by 0.3 for an early metal's d and 0.7 for a metal's p."}, "notes": ["Our DFT code projects the states on free atoms' orbitals, made orthogonal by Löwdin's method, and our own script averages over energy, so counts and shares are approximate.", "A shell's centre is the mean energy of the middle 80% of its filled states, over all its element's atoms, and its marks are the means around their 10% and 90% points. Its count includes its share of the bonds, so a formally empty shell has one too.", "Energies are from the Fermi level, and states are counted down to −12 eV, or −17 for Ba 5p, Al 3p and Si 3p. A shell may have gaps between its marks, so its centre is a mean and needn't be a level. Weight in a distant band can pull a mark far out, and the centre too.", "Densities of states are of both spins, and are converged to about 5%, except beside narrow peaks and in dips. Those at the Fermi level are averaged over about 0.1 eV, so beside a steep edge they take in its tail.", "The rest of the states lies in shells that aren't named, such as most elements' outer s, or in no orbital, as between the atoms. Most metals' empty p shells aren't projected on, so their neighbours' counts and shares take in part of that weight.", "The empty d shell of Ba is projected on for the shares, and not for the counts.", "The d shell of Ba is wide enough to take in part of the neighbours' states, so its weight at the Fermi level can be too high.", "These states are calculated without spin–orbit coupling, which would split Au 5d and Ba 5p."], "values": {"filled_shells": {"Ba 5p": {"electrons_per_atom": 6.0, "centre_eV": -13.18, "lower_mark_eV": -13.4, "upper_mark_eV": -11.5}, "Au 5d": {"electrons_per_atom": 9.6, "centre_eV": -5.25, "lower_mark_eV": -6.4, "upper_mark_eV": -3.6}, "Al 3p": {"electrons_per_atom": 2.4, "centre_eV": -3.35, "lower_mark_eV": -9.1, "upper_mark_eV": -0.3}, "Si 3p": {"electrons_per_atom": 3.3, "centre_eV": -3.08, "lower_mark_eV": -6.8, "upper_mark_eV": -0.5}}, "states_at_the_fermi_level_per_eV_per_atom": 0.38, "mean_states_per_eV_per_atom_in_ranges_from_the_fermi_level": {"−1.5 to 0 eV": 0.47, "−0.3 to 0 eV": 0.45, "0 to 0.3 eV": 0.38, "0 to 1.5 eV": 0.32}, "shares_at_the_fermi_level_percent": {"Si 3p": 36, "Ba 5d": 24, "Al 3p": 12, "Au 5d": 12, "the rest": 16}, "states_at_the_fermi_level_per_eV_per_atom_of_its_element": {"Ba 5d": 0.46, "Au 5d": 0.11, "Al 3p": 0.46, "Si 3p": 0.47}}, "structure": {"cell": {"a": 4.504, "c": 10.599}, "sites": [["Ba", "2g", 0, 0.5, 0.2467], ["Au", "1a", 0, 0, 0], ["Au", "1b", 0.5, 0.5, 0], ["Au", "2g", 0, 0.5, 0.6237], ["Al", "1c", 0.5, 0.5, 0.5], ["Si", "1d", 0, 0, 0.5], ["Si", "2g", 0, 0.5, 0.8739]], "relaxed_in": "r²SCAN", "starting_structure": "a calculated one from the Alexandria database"}, "ground_state": {"method": "r²SCAN", "program": "our DFT code", "energy_above_hull_meV_per_atom": 66, "magnetic_order": "none"}, "notes_on_the_results": {"notes": ["Within 1.5 eV of the Fermi level the density of states, per eV and atom and averaged over about 0.1 eV, is highest (0.58) at −1.00 eV. It stays above half of that from −2.68 to +0.97 eV, which reaches beyond those 1.5 eV. Within 1.5 eV of the Fermi level it is lowest (0.18) at +1.25 eV."]}, "run_times": {"this_property": ["Our DFT code, r²SCAN single point with density of states, 2 runs (10 atoms, 256 k-points, 1,575-point k-mesh for the density of states): 26 to 36 s each on 16 vCPUs (AMD EPYC).", "Of these, the runs added for the analysis of the shells (methods run: r²SCAN) used 6.9 vCPU-minutes.", "Of these, the runs added for the analysis of the Fermi level (methods run: r²SCAN) used 9.6 vCPU-minutes.", "A calculation may also rest on runs that weren't added for it."]}}